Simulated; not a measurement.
{"formula": "Fe3NiSi", "space_group": "P2_13", "property": "magnetic ground state among collinear orders", "method": {"name": "r²SCAN", "program": "dft", "known_error": "On metals of V to Ni other than oxides and halides in our tests, it told rightly whether a magnet has a net moment or is an antiferromagnet in 82 of 96, made strong magnets' net moments 14% too large on average, and gave moments to 13 of 22 that have no magnetic order. Its competing phases and elements may have used any of our builds. Put on one zero, their energies agreed within 0.13 meV per atom in nine of ten, but about one magnetic run in fifty ended in another state."}, "notes": ["The moments are spins alone, and a site's is that within a sphere whose radius is about 0.4 of its atom's shortest bond.", "Moments that are too large can reverse the polarisation's sign, as they do in iron.", "r²SCAN puts the magnetic metals Cr, Fe and Co too low in energy beside many of their compounds, so one that has been made can seem unstable, most of all where that element is among its competing phases.", "In our tests r²SCAN made most magnetic metals' net moments too large, a few by over half. A weak moment can be several times too large, and even a large one may not be real."], "caution": "Some of these results are doubtful; see the notes after them.", "values": {"magnetic_order": "ferromagnetic", "kind_of_order_is_decided_in_this_method": true, "net_moment_μB_per_formula_unit": 8.66, "magnetisation_T": 1.75, "site_moments_μB": {"Fe": 2.88, "Ni": 0.43, "Si": -0.06}, "spin_polarisation_at_fermi_level_percent": -63, "list_of_orders": [{"order": "parallel spins", "energy_meV_per_magnetic_atom": 0}, {"order": "spins opposed in 1/3 of the Fe–Fe pairs at 2.55 Å, 1/3 at 2.59 Å and 1/3 at 4.41 Å", "energy_meV_per_magnetic_atom": 183}, {"order": "spins opposed in 2/3 of the Fe–Fe pairs at 2.55 Å, 1/3 at 2.59 Å and none at 4.41 Å", "energy_meV_per_magnetic_atom": 220}, {"order": "spins opposed in none of the Fe–Fe pairs at 2.55 Å, 2/3 at 2.59 Å and 2/3 at 4.41 Å", "energy_meV_per_magnetic_atom": 225}]}, "structure": {"cell": {"a": 6.138}, "sites": [["Fe", "12b", 0.0433, 0.1277, 0.7962], ["Ni", "4a", 0.5658, 0.5658, 0.5658], ["Si", "4a", 0.1838, 0.1838, 0.1838]], "relaxed_in": "r²SCAN", "starting_structure": "a calculated one from the Materials Project"}, "ground_state": {"method": "r²SCAN", "program": "dft", "energy_above_hull_meV_per_atom": 4}, "notes_on_the_results": {"notes": ["By their coarse meshes of k-points, the list's energies can be several meV off.", "The polarisation is averaged over about 0.1 eV, and is negative since it favours the minority spin.", "This is the lowest state found from 11 collinear starts. The list's distances and energies, per Fe, are from rougher runs with fewer k-points, on the structure relaxed from parallel spins. With the two compared states relaxed and with the full k-points, the best other state lies 147 meV per Fe higher. The list leaves out further states, from +240 up."]}}